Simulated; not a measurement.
{"formula": "MgPtCuGa", "space_group": "F-43m", "property": "orbital make-up of the electronic states", "method": {"name": "r²SCAN, with Löwdin's projections of the states", "program": "our DFT code", "known_error": "In our tests on 61 crystals, our DFT code and VASP agreed within 0.05 eV on a centre and 1 point on a share nine times in ten, but another choice of orbitals often changes a share by 10 to 60% of itself, and typically moves a centre by 0.1 eV, or by 0.3 for an early metal's d and 0.7 for a metal's p."}, "notes": ["Our DFT code projects the states on free atoms' orbitals, made orthogonal by Löwdin's method, and our own script averages over energy, so counts and shares are approximate.", "A shell's centre is the mean energy of the middle 80% of its filled states, over all its element's atoms, and its marks are the means around their 10% and 90% points. Its count includes its share of the bonds, so a formally empty shell has one too.", "Energies are from the Fermi level, and states are counted down to −12 eV, or −17 for Ga 4s and Ga 4p. A shell may have gaps between its marks, so its centre is a mean and needn't be a level. Weight in a distant band can pull a mark far out, and the centre too.", "Densities of states are of both spins, and are converged to about 5%, except beside narrow peaks and in dips. Those at the Fermi level are averaged over about 0.1 eV, so beside a steep edge they take in its tail.", "The rest of the states lies in shells that aren't named, such as most elements' outer s, or in no orbital, as between the atoms. Most metals' empty p shells aren't projected on, so their neighbours' counts and shares take in part of that weight.", "These states are calculated without spin–orbit coupling, which would split Pt 5d."], "values": {"filled_shells": {"Pt 5d": {"electrons_per_atom": 9.2, "centre_eV": -3.78, "lower_mark_eV": -5.4, "upper_mark_eV": -2.0}, "Cu 3d": {"electrons_per_atom": 9.8, "centre_eV": -3.33, "lower_mark_eV": -4.4, "upper_mark_eV": -2.5}, "Ga 4s": {"electrons_per_atom": 1.3, "centre_eV": -7.42, "lower_mark_eV": -9.6, "upper_mark_eV": -1.8}, "Ga 4p": {"electrons_per_atom": 2.9, "centre_eV": -3.92, "lower_mark_eV": -6.9, "upper_mark_eV": -0.6}}, "states_at_the_fermi_level_per_eV_per_atom": 0.28, "mean_states_per_eV_per_atom_in_ranges_from_the_fermi_level": {"−1.5 to 0 eV": 0.35, "−0.3 to 0 eV": 0.3, "0 to 0.3 eV": 0.28, "0 to 1.5 eV": 0.23}, "shares_at_the_fermi_level_percent": {"Ga 4p": 39, "Pt 5d": 22, "Cu 3d": 8, "Ga 4s": 8, "the rest": 24}, "states_at_the_fermi_level_per_eV_per_atom_of_its_element": {"Pt 5d": 0.24, "Cu 3d": 0.087, "Ga 4s": 0.086, "Ga 4p": 0.45}}, "structure": {"cell": {"a": 6.14}, "sites": [["Mg", "4a", 0, 0, 0], ["Pt", "4c", 0.25, 0.25, 0.25], ["Cu", "4d", 0.75, 0.75, 0.75], ["Ga", "4b", 0.5, 0.5, 0.5]], "relaxed_in": "r²SCAN", "starting_structure": "a calculated one from the Open Quantum Materials Database"}, "ground_state": {"method": "r²SCAN", "program": "our DFT code", "energy_above_hull_meV_per_atom": 90, "magnetic_order": "none"}, "notes_on_the_results": {"notes": ["Within 1.5 eV of the Fermi level the density of states, per eV and atom and averaged over about 0.1 eV, is highest (0.41) at the lower end of that range. Within 1.5 eV of the Fermi level it is lowest (0.18) at +1.45 eV."]}, "run_times": {"this_property": ["Our DFT code, r²SCAN single point with density of states (4 atoms, 10×10×10 k-mesh, 19×19×19 k-mesh for the density of states): 24 s on 4 vCPUs (Intel Xeon)."]}}